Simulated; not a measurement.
{"formula": "FeP2", "space_group": "Pnnm", "property": "surface energy and band edges", "of": {"face": "(1 0 1)", "termination": "P, with Fe at 0.41 Å beneath it as cut"}, "method": {"name": "r²SCAN on a slab, with HSE06 for the band edges that are marked so", "program": "dft", "known_error": "In our tests on ten faces, ionisation energies were on average 0.4 eV off in HSE06 and 0.8 in r²SCAN, and up to 1.1 and 1.7 too low (MgO), and seven faces' affinities 0.3 and 0.4 eV off on average, and up to 0.9 and 1.2; the surface energy is untested."}, "notes": ["The slab has no spin, so any moment that Fe would take up at the face is left out.", "The band edges given are the crystal's own.", "The surface stress is rough: in our test on one face of a metal, it went from 0.8 to 1.9 N/m with the mesh and the thickness.", "The cut breaks 12.6 Fe–P (2.24 Å) and 6.3 Fe–Fe (2.72 Å) bonds per nm², for the two new faces together.", "The slab is bare and stoichiometric. A learned potential (PET-OMat) chose its cut and starting positions, from which r²SCAN relaxed it, with its middle held. A reconstruction may have been missed."], "caution": "Some of these results are doubtful; see the notes after them.", "structure": {"cell": {"a": 4.928, "b": 5.633, "c": 2.718}, "sites": [["Fe", "2a", 0, 0, 0], ["P", "4g", 0.1713, 0.3692, 0]], "relaxed_in": "r²SCAN", "starting_structure": "a calculated one from the Materials Project", "slab": {"atoms": 48, "thickness_A": 19.0, "surface_cell": {"a": 5.63, "b": 5.63, "gamma": 90.0}}}, "values": {"surface_energy_J_per_m2": 1.78, "ionisation_energy_eV": 5.18, "electron_affinity_eV": 4.51, "ionisation_energy_hse06_eV": 5.5, "electron_affinity_hse06_eV": 3.93, "work_function_eV": 5.03, "gap_at_face_eV": 0.0, "tensile_surface_stress_averaged_over_directions_N_per_m": 0.5, "outer_atoms_move_out_from_slab_middle_A": {"P": -0.13}}, "ground_state": {"method": "r²SCAN", "program": "dft", "energy_above_hull_meV_per_atom": 0, "magnetic_order": "none"}, "notes_on_the_results": {"notes": ["The face has states of its own at the Fermi level. Moments or a larger reconstruction could open a gap and lower the energy.", "The band edges in HSE06 rest on its gap for the crystal, of 1.57 eV. If this gap lies between the filled and the empty d levels of Fe, HSE06 may overstate it, since in pyrite it sets such levels over 1 eV farther apart than GW does (Zhang and Jiang, 2021, Front. Chem. 9, 747972).", "HSE06 was run on a mesh that is coarse for a slab with no gap, so its band edges are less sure.", "The remaining notes are on the crystal's structure and ground state.", "At its size, the gap in r²SCAN is typically 20 to 40% too narrow, by our tests, and can be under half the real one."]}, "run_times": {"this_property": ["The learned potential PET-OMat, first guess at the structure, which DFT may not use (6 atoms): 9 s on 4 vCPUs (AMD EPYC).", "The learned potential PET-OMat, screening and relaxations of candidate slabs, 3 runs (at most 128 atoms): from 22 s (1 face) to 3.2 min (14 faces) on 16 vCPUs (AMD EPYC), summing to 4.2 min.", "r²SCAN relaxation in a fixed cell, 8 runs (cell with vacuum): from 12 s (24 atoms, 70 k-points, 3 steps) to 39 s (48 atoms, 49 k-points, 3 steps) on 16 vCPUs (AMD EPYC), summing to 2.7 min.", "r²SCAN single point, 6 runs: from 9 s (6 atoms, 2,880 k-points) to 62 s (48 atoms, 100 k-points, cell with vacuum) on 16 vCPUs (AMD EPYC), summing to 3.0 min.", "r²SCAN single point, 6 runs: from 7 s (6 atoms, 396 k-points) to 62 s (24 atoms, 66 k-points, cell with vacuum) on 4 vCPUs (AMD EPYC), summing to 2.7 min.", "HSE06 single point with band energies (6 atoms, 250 k-points, bands at 5 k-points): 15 s on 16 vCPUs (AMD EPYC).", "r²SCAN single point with band energies, 2 runs (6 atoms, bands at 1 k-point): 6 s (270 k-points) and 7 s (250 k-points) on 4 vCPUs (AMD EPYC).", "r²SCAN single point with band energies (24 atoms, 66 k-points, bands at 43 k-points, cell with vacuum): 37 s on 16 vCPUs (AMD EPYC).", "HSE06 single point, 3 runs (cell with vacuum): from 1.9 min (18 atoms, 24 k-points) to 16 min (30 atoms, 16 k-points) on 16 vCPUs (AMD EPYC), summing to 23 min.", "Together these used 9.1 vCPU-hours.", "These runs were for 3 cuts of its faces together."]}}